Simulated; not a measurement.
{"formula": "HfTiON2", "space_group": "I4mm", "property": "effective masses", "method": {"name": "r²SCAN without spin–orbit coupling or phonons, as the bare bands' conductivity masses, averaged over each edge's carriers at 300 K", "program": "The DFT code and BoltzTraP2 26.3.1", "known_error": "In our tests against HSE06 with spin–orbit coupling, r²SCAN's mean masses were 8% off for the electrons of 12 semiconductors and 13% off for the holes of nine, which were mostly too light."}, "notes": ["A carrier's mass is the harmonic mean over directions.", "The distance to the next band is the least at one k-point, among the states within 0.1 eV of the edge.", "Values are capped at 50 mₑ. A heavier mass is only rough, and the interpolation's noise can make it far too light.", "Coordinates of k are in the reciprocal axes of the conventional cell.", "The remaining notes are on the crystal's structure and ground state.", "The gap in r²SCAN is typically 20 to 30% too narrow, by our tests."], "values": {"electron_mass_mₑ": 0.42, "electron_masses_by_direction_mₑ": {"in the ab plane": 0.28, "along c": "over 50"}, "electron_density_of_states_mass_mₑ": 1.4, "effective_density_of_conduction_states_at_300_K_per_cm3": 3.9e+19, "conduction_bottom_at": "Γ", "distance_to_the_next_conduction_band_eV": 2.17, "hole_mass_mₑ": 0.63, "hole_masses_by_direction_mₑ": {"in the ab plane": 0.42, "along c": "over 50"}, "hole_density_of_states_mass_mₑ": 4.0, "effective_density_of_valence_states_at_300_K_per_cm3": 2e+20, "valence_top_at": "near k = (0.24, 0.24, 0.86)", "distance_to_the_next_valence_band_eV": 1.72}, "structure": {"cell": {"a": 3.882, "c": 10.405}, "sites": [["Hf", "2a", 0, 0, 0], ["Ti", "2a", 0, 0, 0.3604], ["O", "2a", 0, 0, 0.189], ["N", "4b", 0, 0.5, 0.4233]], "relaxed_in": "r²SCAN", "starting_structure": "a calculated one from the Open Quantum Materials Database"}, "ground_state": {"method": "r²SCAN", "program": "dft", "energy_above_hull_meV_per_atom": 116, "magnetic_order": "none"}, "notes_on_the_results": {"notes": ["Electrons, whose edge lies at Γ: 0.28 mₑ in the ab plane and 200 along c, with a harmonic mean of 0.42. Their density-of-states mass, with all bands and valleys, is 1.35 mₑ. At the edge's own wavevector, the next band lies 2.22 eV higher. Among the states within 0.1 eV of the edge, that vertical distance falls to about 2.17 eV.", "Holes, whose edge lies at a point near k = (0.24, 0.24, 0.86): 0.42 mₑ in the ab plane and 55 along c, with a harmonic mean of 0.63. Their density-of-states mass, with all bands and valleys, is 3.97 mₑ. At the edge's own wavevector, the next band lies 2.38 eV lower. Among the states within 0.1 eV of the edge, that vertical distance falls to about 1.72 eV.", "The remaining notes are on the crystal's structure and ground state.", "The crystal's relaxation began in space group Cm with 5 atoms in the primitive cell, and ended within 0.03 Å of the higher symmetry of space group I4mm."]}, "run_times": {"this_property": ["r²SCAN single point with band energies, 7 runs (5 atoms, 147 k-points): from 9 s (bands at 37 k-points) to 41 s (bands at 320 k-points) on 4 vCPUs (Intel Xeon), summing to 2.4 min.", "BoltzTraP2, band interpolation and Boltzmann transport (5 atoms, 3 bands, 616 irreducible k-points): 56 s on 4 vCPUs (AMD EPYC).", "Together these used 13 vCPU-minutes."]}}